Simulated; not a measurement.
{"step": "SiBr2CH3* → SiBrCH3* + Br*", "face": "TaSi₂(10-12)", "about": "Part of a network of reactions for the thermal atomic layer deposition of TaSi2 on itself. The slab was cut from the crystal at rev-vdW-DF2's lattice (a = 4.800, c = 6.586 Å), and is 7.6 Å thick, with its lowest 52% of atoms held and Si outermost. In rev-vdW-DF2 it had the lowest surface energy of 24 endings of 6 low-index faces that aren't polar, each in its smallest cell, at chemical potentials midway between those of the film's equilibria with its two neighbouring solids. In rev-vdW-DF2's tests of this slab with Cl, CO and an adatom, a finer k-mesh than the energies' moved an energy of adsorption by up to 0.009 eV (0.6%), a wider cell (where the site was the same) by 0.01 eV (0.7%), and more held layers by 0.06 eV (3.8%), where the percentages are of those energies' mean size.", "method": "Plane-wave PAW DFT in our DFT code. rev-vdW-DF2 made the structures and vibrations, from starts that learned potentials proposed, and r²SCAN+rVV10, optB88-vdW and RPBE are single points on those structures. optB88-vdW is close kin to rev-vdW-DF2, so their agreement shows little, and RPBE has no dispersion, so it binds large fragments too weakly. A star marks what is adsorbed. Each fragment is alone in its cell on a clean face, where a film that grows is crowded and rough. Energies are electronic, with no zero-point energy unless they say so. The slab is Ta27Si60, with its lowest 45 atoms held, in a cell of 1.53 nm² by 25 Å, with a dipole correction. Its k-mesh is 2×2 shifted for structures and 3×3 shifted for energies, which are extrapolated from a Gaussian smearing of 0.2 eV. Each energy had a search for lower electronic states. rev-vdW-DF2's also tested for a magnet, and the other methods have spin only where it found one. Wavenumbers are with the slab held still, so by the reduced mass the stretch of a bond to one of its atoms is too low, by up to about half where that atom is much the lighter. Reactants and products are each at their lowest found, and apart, from runs that aren't among those timed here. Atoms count as bonded within 1.22 times the sum of their covalent radii plus 0.1 Å, and hollows of different stacking aren't told apart.", "search": "The learned potential PET-MAD began 18 scans and 40 guesses with the bonds half made, and refined the lowest, which it also tried at 24 other places. Another learned potential climbed from 32 copies of the lowest tops. DFT tried 3 of the lowest paths, and a lower one may exist. Moves between sites and conformers are taken to be faster than the step. One calculator jumped between all these structures, which is the likely cause of any warning on its trajectory's energy.", "known_errors": ["Against 15 barriers of small molecules on Ru, Rh, Ir and NiAl, derived from measurements (three are those of functionals that match molecular beams, one of them RPBE), the mean absolute error was 0.41 eV (46% of the mean size) in rev-vdW-DF2, 0.50 (55%) in r²SCAN+rVV10, 0.35 (39%) in optB88-vdW and 0.16 (18%) in RPBE. On average rev-vdW-DF2 put the 7 from the gas 0.56 eV (77%) too low, the 5 splittings on the surface 0.29 eV (31%) too low and the 3 recombinations 0.28 eV (22%) too high. In rev-vdW-DF2, 29 differences between them of over 0.2 eV (0.87 on average) were 58% off, and 86% had the right sign. So rev-vdW-DF2 missed our pass mark (0.2 eV and 25%, with differences under 50% off and 85% right in sign). RPBE met it. Trends between faces are barely tested. No measured case had a halogen, a precursor or a large ligand, or was on Mo or a silicide.", "A random 162 steps were searched again on PET-MAD alone, about three times as hard and from another seed. In rev-vdW-DF2 its top was over 0.1 eV lower (about 14% of a typical barrier) in 24, and that much higher in 11. Only 10 of the lower ones were converged saddles that lead to the products, and those were at most 0.5 eV lower.", "As a test of the program alone, VASP made r²SCAN+rVV10 single points on the same structures for 1099 steps of smaller fragments without spin. Its barriers differed from our DFT code's by a mean 0.004 eV (0.6% of their mean size), and by at most 0.03."], "outcome": "The top is a saddle that was converged on DFT's forces, with a negative curvature along its mode. DFT relaxations from its two sides gave the structures before and after it. Those could stop at 0.05 eV/Å, so either may be a shelf and no true minimum.", "top_above_the_reactants_eV": {"rev-vdW-DF2": 0.04, "r²SCAN+rVV10": 0.0, "optB88-vdW": 0.04, "RPBE": -0.1, "range": "0.14 eV, of values near zero (0.04 eV without RPBE)"}, "reaction_energy_eV": {"rev-vdW-DF2": -0.35, "r²SCAN+rVV10": -0.5, "optB88-vdW": -0.34, "RPBE": -0.4, "range": "0.16 eV, 40% of their mean size (0.16 eV without RPBE)", "signs": "agree"}, "rates": {"about": "By transition-state theory, at kT/h over the highest in free energy of the top and the two sides, with no tunnelling, diffusion or count of equivalent paths. Where two fragments meet, a constant is per site, and is to be multiplied by both coverages. The adsorbate's atoms vibrate harmonically on a rigid slab, with imaginary modes and those under 50 cm⁻¹ raised to that, which understates the entropy of what is loosely bound.", "°C": [200, 300, 400], "forward": {"rev-vdW-DF2_zero_point_change_to_the_top_eV": 0.0, "rev-vdW-DF2_prefactor_over_the_top_at_300_°C_per_s": "1.5e+12", "log10_rate_constant_per_s": {"rev-vdW-DF2": [11.7, 11.8, 11.9], "r²SCAN+rVV10": [12.1, 12.2, 12.2], "optB88-vdW": [11.8, 11.9, 11.9], "RPBE": [13.0, 13.1, 12.9], "range": [1.3, 1.3, 1.0], "range_without_RPBE": [0.4, 0.4, 0.3]}}, "backward": {"rev-vdW-DF2_zero_point_change_to_the_top_eV": 0.0, "rev-vdW-DF2_prefactor_over_the_top_at_300_°C_per_s": "1.9e+12", "log10_rate_constant_per_s": {"rev-vdW-DF2": [8.2, 8.9, 9.4], "r²SCAN+rVV10": [6.9, 7.9, 8.5], "optB88-vdW": [8.3, 9.0, 9.5], "RPBE": [8.9, 9.7, 10.1], "range": [2.0, 1.8, 1.6], "range_without_RPBE": [1.4, 1.1, 1.0]}}}, "in_rev-vdW-DF2": {"apart": {"SiBr2CH3*": "Si to 1 Ta; Br to 1 Ta", "Br*": "Br to 1 Si and 1 Ta", "SiBrCH3*": "Si to 1 Si and 1 Ta"}, "along_the_path": {"before": {"eV_against_the_top_on_the_structures_mesh": -0.05, "parting_Si5–Br7_Å": 2.55, "bonded": "Si to 1 Si and 1 Ta; Br to 1 Si"}, "top": {"eV_against_the_top_on_the_structures_mesh": 0.0, "parting_Si5–Br7_Å": 2.79, "bonded": "Si to 1 Si and 1 Ta; Br to 1 Si"}, "after": {"eV_against_the_top_on_the_structures_mesh": -0.16, "parting_Si5–Br7_Å": 3.86, "bonded": "Si to 1 Si and 1 Ta; Br to 1 Si"}}, "at_the_top": {"bonds_to_the_slab_Å": {"Si5–Ta(s)": [2.56], "Si5–Si(s)": [2.89], "Br7–Si(s)": [2.4]}, "own_bonds_Å": {"C1–H2": 1.1, "C1–H3": 1.1, "C1–H4": 1.1, "C1–Si5": 1.88, "Si5–Br6": 2.29, "Si5–Br7": 2.79}, "bader_charge_e": -0.52, "bader_charges_e": {"C1": -0.72, "H2": 0.03, "H3": 0.04, "H4": 0.03, "Si5": 1.32, "Br6": -0.64, "Br7": -0.57}, "work_function_eV": {"clean": 4.94, "with_it": 4.83}, "d_band_centre_of_the_bonded_atoms_when_clean_eV": 0.62, "largest_move_of_a_slab_atom_Å": 0.1, "wavenumbers_cm-1": "8i 24 37 58 82 118 153 166 186 229 244 372 673 747 781 1222 1384 1391 2927 3002 3039", "structure_Å": "C1 0.00 0.00 3.05; H2 -0.30 -0.99 2.68; H3 0.49 -0.11 4.03; H4 -0.91 0.61 3.18; Si5 1.11 0.86 1.80; Br6 2.12 2.47 3.08; Br7 3.05 -1.06 2.34; Ta(s) 0.95 1.06 -0.74; Si(s) 2.64 -0.79 -0.01"}}, "notes": ["In RPBE the top lies below the reactants or the products, so the barrier is only the rise to the higher of those."], "run_times": ["a search for a fragment's poses with the learned potential PET-MAD (94 atoms): 656 s on 16 vCPUs (Intel Xeon).", "a search for a step's saddles with the learned potential PET-MAD (94 atoms): 829 s on 16 vCPUs (Intel Xeon).", "rev-vdW-DF2 search for a saddle and its ends in our DFT code, with the learned potential PET-MAD choosing the steps, 2 runs (94 atoms): 700 to 1,136 s each on 16 vCPUs (AMD EPYC).", "rev-vdW-DF2 relaxation of a slab in our DFT code (87 atoms): 36 s on 16 vCPUs (AMD EPYC).", "rev-vdW-DF2 single point on a slab in our DFT code, with a search for lower electronic states, 3 runs (87 to 94 atoms): 24 to 1,226 s each on 16 vCPUs (AMD EPYC, Intel Xeon).", "r²SCAN+rVV10 single point on a slab in our DFT code, with a search for lower electronic states, 2 runs (87 to 94 atoms): 135 to 419 s each on 16 vCPUs (AMD EPYC).", "optB88-vdW single point on a slab in our DFT code, with a search for lower electronic states, 2 runs (87 to 94 atoms): 43 to 214 s each on 16 vCPUs (AMD EPYC, Intel Xeon).", "RPBE single point on a slab in our DFT code, with a search for lower electronic states, 2 runs (87 to 94 atoms): 48 to 74 s each on 16 vCPUs (AMD EPYC).", "searches for saddles and their ends with a learned potential, and not DFT (94 atoms): 7 s on one shared H100.", "rev-vdW-DF2 force constants of an adsorbate by finite differences in our DFT code, 2 runs (94 atoms): 438 to 1,593 s each on 16 vCPUs (AMD EPYC, Intel Xeon)."]}